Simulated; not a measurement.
{"formula": "Sr2YbNbO6", "space_group": "P2_1/c", "property": "orbital make-up of the electronic states", "method": {"name": "r²SCAN, with Löwdin's projections of the states", "program": "our DFT code", "known_error": "In our tests on 61 crystals, our DFT code and VASP agreed within 0.05 eV on a centre and 1 point on a share nine times in ten, but another choice of orbitals often changes a share by 10 to 60% of itself, and typically moves a centre by 0.1 eV, or by 0.3 for an early metal's d and 0.7 for a metal's p."}, "notes": ["Our DFT code projects the states on free atoms' orbitals, made orthogonal by Löwdin's method, and our own script averages over energy, so counts and shares are approximate.", "A shell's centre is the mean energy of the middle 80% of its filled states, over all its element's atoms, and its marks are the means around their 10% and 90% points. Its count includes its share of the bonds, so a formally empty shell has one too.", "What a shell has below the lowest energy that is counted, as in the 2s bands of N, O and F, is left out, so its count can be short.", "Energies are from the valence-band top, and states are counted down to −12 eV. A shell may have gaps between its marks, so its centre is a mean and needn't be a level. Weight in a distant band can pull a mark far out, and the centre too.", "The shares of the highest filled and the lowest empty state are means over any states that are degenerate with them. Those within 0.3 eV can differ, since a flatter band nearby can outweigh that state.", "The rest of the states lies in shells that aren't named, such as most elements' outer s, or in no orbital, as between the atoms. Most metals' empty p shells aren't projected on, so their neighbours' counts and shares take in part of that weight.", "The empty d shell of Sr is projected on for the shares, and not for the counts.", "The d shells of Sr and Yb are wide enough to take in part of the neighbours' states, so their weight in the filled states can be too high.", "These states are calculated without spin–orbit coupling, which would split Yb 4f.", "The remaining notes are on the crystal's structure and ground state.", "r²SCAN binds trivalent Yb too weakly, by about 0.6 eV for each Yb atom beyond its usual error, and divalent YbCl₂ by 0.4, in our tests against measurement. It also puts Yb's filled 4f levels too high, which narrows the gap of a compound of divalent Yb or closes it.", "Beside the open 4f shell of trivalent Ce, Eu or Yb, the gap in r²SCAN usually opens at the 4f levels, and was 4 to 8 times too narrow in our tests on five oxides.", "With spin–orbit coupling a gap in r²SCAN is usually too narrow, so it needn't be nearer the real one than the gap without.", "r²SCAN can choose the wrong magnetic order, or give one to a crystal that really has none."], "caution": "The crystal's structure or ground state is in some doubt; see the notes after the results.", "values": {"filled_shells": {"Yb 5d": {"electrons_per_atom": 1.3, "centre_eV": -2.93, "lower_mark_eV": -4.3, "upper_mark_eV": -1.6}, "Yb 4f": {"electrons_per_atom": 13.0, "centre_eV": -1.24, "lower_mark_eV": -2.4, "upper_mark_eV": -0.2}, "Nb 4d": {"electrons_per_atom": 2.5, "centre_eV": -3.89, "lower_mark_eV": -4.5, "upper_mark_eV": -2.8}, "O 2p": {"electrons_per_atom": 5.0, "centre_eV": -2.3, "lower_mark_eV": -4.1, "upper_mark_eV": -0.9}}, "shares_within_0.3_eV_of_the_valence_band_top_percent": {"Yb 4f": 81, "O 2p": 17, "Nb 4d": 1, "the rest": 1}, "shares_within_0.3_eV_of_the_conduction_band_bottom_percent": {"Yb 4f": 91, "O 2p": 7, "Nb 4d": 1, "the rest": 1}, "shares_of_the_highest_filled_state_percent": {"Yb 4f": 72, "O 2p": 26, "Sr 4d": 1, "the rest": 1}, "shares_of_the_lowest_empty_state_percent": {"Yb 4f": 92, "O 2p": 6, "Nb 4d": 1, "the rest": 1}}, "structure": {"cell": {"a": 5.787, "b": 5.833, "c": 10.012, "beta": 125.1}, "sites": [["Sr", "4e", 0.2572, 0.0334, 0.7498], ["Yb", "2a", 0, 0, 0], ["Nb", "2d", 0.5, 0, 0.5], ["O", "4e", 0.1865, 0.0221, 0.2631], ["O", "4e", 0.2659, 0.7023, 0.0385], ["O", "4e", 0.3433, 0.226, 0.0429]], "relaxed_in": "r²SCAN", "starting_structure": "a measured one from the Crystallography Open Database"}, "ground_state": {"method": "r²SCAN", "program": "our DFT code", "energy_above_hull_meV_per_atom": 0, "magnetic_order": "antiferromagnetic"}, "notes_on_the_results": {"notes": ["The remaining notes are on the crystal's structure and ground state.", "The ground state's band edges weren't searched for again with spin–orbit coupling, so its gap with that may be too wide."]}, "run_times": {"this_property": ["Our DFT code, r²SCAN single point with density of states, 2 runs (40 atoms, 45 k-points, 360-point k-mesh for the density of states, spin-polarised): 8.5 to 9.6 min each on 16 vCPUs (AMD EPYC).", "Of these, the runs added for the analysis of the shells (methods run: r²SCAN) used 2.3 vCPU-hours.", "Of these, the runs added for the analysis of the band edges (methods run: r²SCAN) used 2.6 vCPU-hours.", "A calculation may also rest on runs that weren't added for it."]}}